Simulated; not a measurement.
{"material": "amorphous SiO₂/largely crystalline HfO₂ with an oxide layer of 50% Eu and 50% Nb", "family": "dipole layers between amorphous silica and largely crystalline hafnia", "design": {"dopant": "Eu", "codopant": "Nb", "share": 50}, "added_cations_1e14_per_cm2": {"Eu": 3.63, "Nb": 3.63}, "method": "Learned potentials made this structure. NEP89 quenched the two films, and PET-MAD relaxed them, and then, with every mass set to 25 u, melted the middle of the stack at 5000 K, held it at 3200 K for 4.5 ps, cooled it to 1400 K in 9 ps and then to 100 K, and relaxed it. r²SCAN in VASP at 420 eV (PAW, Γ point, dipole correction) then relaxed it for up to 12 steps, towards 0.12 eV/Å. Atoms tagged 0 stayed where the potentials put them, and those tagged 2 moved as one body. A threshold shift is the vacuum step of a blank, which is the same stack with a layer of HfO₂, less this stack's. The learned potential is poor for open 4f shells, so it melted Y in place of Eu, and only the DFT relaxation tells the two apart. There Eu is trivalent, with its 4f electrons held in the core, so their levels are left out of the gap. Our DFT code has no PAW file of Eu, Gd or Yb with 4f in the core, so VASP calculated these cells. The undoped ones are our DFT code's.", "check_against_measurements": "This method missed its check: for six elements, differences between mean shifts were 0.32 V off, where 0.25 was allowed and predicting no change gives 0.44. That supports a large change's direction, and not its size. The other quantities are unchecked. No measured shift was compared for Eu. No measured shift was compared for Nb.", "limits": "There is no silicon channel, gate metal or fixed charge, and the layer was put at the interface by hand. The potentials have no explicit long-range electrostatics. PET-MAD's energies favour large dipoles more than r²SCAN's do, so it probably exaggerates differences between layers. The slab's free faces can set its gap. The melt's height is fixed by an assumed volume for each oxide, which the added thickness mostly repeats.", "note": "This is one small glass. Its step scatters from glass to glass by 0.6 to 1.2 V, depending on the layer, so only the mean of many is a prediction. A state's shares are of its weight inside VASP's PAW spheres, and another division would give other shares.", "zero_of_the_shifts": "The blank only adds HfO₂ to HfO₂, which should shift nothing, yet its vacuum step lies 0.26 ± 0.05 V from that of the stack with no layer, for an unknown cause. So the zero of these shifts is unsure by about that much, and those from the blank were mostly more negative than the measured ones. This layer's mean shift is negative from the blank and positive from the stack with no layer, so the calculation doesn't show which way it moves a threshold.", "threshold_shift_of_all_cells_V": {"mean": -0.213, "standard_error": 0.067, "cells": 127, "mean_from_the_stack_with_no_layer": 0.052}, "r2SCAN": {"vacuum_step_hafnia_less_silica_eV": -0.95, "slab_gap_eV": 2.824, "highest_filled_state_shares": {"O": 0.82, "Si": 0.0, "Hf": 0.06, "Nb": 0.01, "Eu": 0.11}, "lowest_empty_state_shares": {"O": 0.14, "Si": 0.0, "Hf": 0.07, "Nb": 0.78, "Eu": 0.0}, "threshold_shift_V": -0.904, "largest_force_left_eV_per_angstrom": 0.257, "dopants": {"Eu": {"effective_coordination_number": 5.42, "oxygen_bond_angstrom": 2.3, "share_of_its_oxygens_on_Si": 0.29, "share_of_its_oxygens_on_Hf": 0.35}, "Nb": {"effective_coordination_number": 4.87, "oxygen_bond_angstrom": 1.947, "share_of_its_oxygens_on_Si": 0.15, "share_of_its_oxygens_on_Hf": 0.55}}, "Si_O_Si_bridges": 45, "oxygens_on_one_Si": 7, "O_O_bonds": 0}, "structure_from_the_learned_potentials": {"cell_angstrom": [10.5, 10.5, 30.0], "elements": "O O O O O O O O O O Si O O Si O Si O Si Si Si O O Si O Si Si O O O O O O O O O Si Si Si Si O O O O Si Si Si Si O O O O O O Si O Si Si Si O Si Si O O O Si O O O O O O O Hf O O Hf O O O Hf Hf O Hf O Hf Hf Hf Hf O Hf O O Hf O O O Hf Hf Hf O O O O O O O O O O O O Hf Hf O Hf Hf O O O Hf O O Hf O O O O O Hf O O O O O O Hf O O Hf O O O O Hf O Nb O O O Eu Nb O O O Eu O O O O Eu Nb O O Eu O Nb O O", "tags": "000000101001100110010111001110000001011111110011010100101011101010111111111211222211112211212122112222211112221211221211111121212122122122112222111111111111111111111111", "positions_angstrom": [[5.554, 1.892, 6.422], [6.562, 4.452, 5.914], [10.26, 9.547, 7.86], [0.335, 1.472, 8.979], [4.855, 10.169, 7.787], [3.696, 0.195, 5.446], [8.428, 5.505, 11.756], [0.95, 10.071, 5.533], [3.311, 8.966, 10.456], [6.982, 8.707, 7.888], [5.445, 3.518, 6.717], [3.739, 5.418, 15.174], [1.295, 4.369, 20.768], [2.313, 3.588, 6.35], [0.058, 5.784, 8.125], [3.45, 7.474, 9.814], [0.909, 5.109, 13.028], [0.138, 5.9, 6.511], [1.889, 1.726, 8.582], [4.968, 4.73, 14.348], [4.656, 7.613, 8.692], [2.028, 7.047, 9.171], [0.044, 6.074, 13.986], [8.19, 3.902, 9.706], [2.177, 0.62, 5.906], [10.296, 10.442, 9.188], [2.193, 2.632, 15.639], [2.748, 0.621, 12.042], [9.956, 3.345, 11.706], [8.821, 9.131, 5.829], [3.919, 3.954, 6.259], [5.776, 3.847, 8.307], [0.394, 7.495, 6.161], [2.238, 0.575, 7.515], [6.264, 9.827, 5.646], [6.502, 1.709, 12.411], [7.304, 8.705, 6.274], [3.434, 2.201, 11.285], [0.734, 6.139, 9.537], [9.496, 5.22, 14.869], [8.793, 10.35, 9.838], [6.119, 5.408, 10.332], [5.132, 5.251, 12.815], [0.951, 4.032, 11.81], [7.601, 5.665, 6.357], [6.919, 4.729, 9.111], [7.611, 9.706, 10.745], [6.338, 4.966, 15.216], [7.612, 5.646, 7.979], [3.804, 6.351, 10.903], [9.173, 5.46, 5.91], [1.668, 8.796, 12.462], [2.057, 3.175, 7.898], [10.387, 9.056, 6.317], [0.872, 9.915, 10.3], [5.102, 0.3, 6.303], [4.788, 5.1, 11.241], [5.566, 8.991, 8.653], [1.158, 4.831, 10.403], [2.171, 9.8, 11.275], [8.491, 3.928, 11.297], [7.103, 7.134, 5.82], [8.353, 4.447, 20.641], [1.957, 2.213, 5.484], [9.072, 6.993, 11.611], [1.336, 4.87, 6.0], [6.146, 9.505, 10.083], [9.763, 7.213, 13.074], [2.137, 2.969, 12.108], [10.153, 6.998, 10.409], [2.942, 1.664, 9.805], [7.318, 0.276, 11.972], [2.856, 4.201, 16.493], [2.713, 4.28, 18.712], [8.379, 6.959, 20.79], [1.324, 7.244, 23.021], [6.859, 1.59, 13.97], [10.206, 1.813, 19.002], [8.324, 5.878, 24.497], [10.074, 4.579, 24.126], [4.827, 1.995, 23.024], [4.827, 5.876, 24.493], [10.048, 5.634, 20.444], [3.017, 6.999, 18.931], [9.993, 0.285, 20.354], [6.583, 5.686, 20.381], [6.572, 9.828, 24.123], [6.577, 4.582, 24.124], [5.938, 9.923, 18.583], [6.489, 0.386, 20.341], [6.573, 8.355, 22.731], [1.353, 6.962, 20.928], [1.323, 1.993, 23.026], [6.613, 4.32, 18.862], [1.323, 8.684, 24.546], [8.322, 0.626, 24.501], [4.706, 8.284, 19.147], [8.566, 8.129, 18.85], [10.072, 9.83, 24.124], [3.075, 3.105, 22.74], [10.074, 3.105, 22.738], [8.321, 8.685, 24.543], [4.828, 3.435, 24.551], [1.291, 9.739, 20.776], [7.794, 8.597, 17.13], [4.782, 6.967, 20.858], [4.74, 4.5, 20.515], [4.821, 0.626, 24.496], [10.074, 8.355, 22.734], [3.074, 8.356, 22.734], [0.966, 7.074, 14.89], [8.324, 7.243, 23.019], [3.047, 5.638, 20.401], [7.442, 0.567, 16.254], [4.823, 7.244, 23.02], [3.075, 4.579, 24.126], [1.31, 1.751, 20.933], [1.325, 5.874, 24.494], [8.509, 3.258, 17.003], [4.859, 3.067, 19.111], [6.572, 1.868, 18.871], [10.105, 9.886, 14.373], [1.374, 8.314, 19.338], [10.156, 4.236, 18.831], [8.325, 3.436, 24.551], [8.311, 1.684, 20.816], [10.072, 5.826, 22.539], [2.912, 1.876, 19.042], [8.324, 1.993, 23.026], [4.817, 1.731, 20.819], [1.324, 3.433, 24.554], [3.067, 0.577, 22.54], [2.386, 9.879, 15.02], [3.074, 5.828, 22.54], [10.07, 0.577, 22.541], [3.096, 0.345, 20.438], [4.824, 8.684, 24.547], [6.571, 0.578, 22.54], [8.289, 3.046, 19.174], [4.802, 9.685, 20.731], [1.321, 0.625, 24.498], [6.576, 5.828, 22.536], [6.577, 3.106, 22.737], [3.073, 9.831, 24.124], [8.19, 9.692, 20.209], [1.294, 2.976, 19.437], [8.092, 8.289, 11.421], [2.992, 9.518, 18.886], [4.922, 1.636, 12.019], [7.973, 10.202, 14.33], [1.117, 8.888, 14.253], [6.523, 7.123, 18.941], [4.65, 3.382, 17.16], [7.293, 3.018, 11.891], [6.391, 2.59, 15.943], [6.452, 8.839, 14.998], [10.304, 6.976, 18.95], [0.978, 4.958, 16.711], [10.242, 9.452, 18.774], [6.582, 6.836, 16.467], [9.624, 4.786, 16.758], [8.532, 6.104, 17.388], [4.952, 8.167, 17.068], [3.347, 1.357, 14.459], [4.158, 3.676, 10.855], [5.98, 9.86, 16.608], [4.725, 3.122, 14.386], [4.837, 0.729, 15.988]]}, "structure_after_r2SCAN": {"cell_angstrom": [10.5, 10.5, 30.0], "elements": "O O O O O O O O O O Si O O Si O Si O Si Si Si O O Si O Si Si O O O O O O O O O Si Si Si Si O O O O Si Si Si Si O O O O O O Si O Si Si Si O Si Si O O O Si O O O O O O O Hf O O Hf O O O Hf Hf O Hf O Hf Hf Hf Hf O Hf O O Hf O O O Hf Hf Hf O O O O O O O O O O O O Hf Hf O Hf Hf O O O Hf O O Hf O O O O O Hf O O O O O O Hf O O Hf O O O O Hf O Nb O O O Eu Nb O O O Eu O O O O Eu Nb O O Eu O Nb O O", "tags": "000000101001100110010111001110000001011111110011010100101011101010111111111211222211112211212122112222211112221211221211111121212122122122112222111111111111111111111111", "positions_angstrom": [[5.554, 1.892, 6.422], [6.562, 4.452, 5.914], [10.26, 9.547, 7.86], [0.335, 1.472, 8.979], [4.855, 10.169, 7.787], [3.696, 0.195, 5.446], [8.415, 5.484, 11.74], [0.95, 10.071, 5.533], [3.307, 8.964, 10.453], [6.982, 8.707, 7.888], [5.445, 3.518, 6.717], [3.703, 5.347, 15.258], [1.038, 4.289, 20.796], [2.313, 3.588, 6.35], [0.058, 5.784, 8.125], [3.448, 7.476, 9.813], [0.876, 5.026, 13.075], [0.138, 5.9, 6.511], [1.889, 1.726, 8.582], [4.858, 4.615, 14.343], [4.656, 7.613, 8.692], [2.027, 7.033, 9.178], [-0.031, 5.958, 14.031], [8.157, 3.862, 9.72], [2.177, 0.62, 5.906], [10.296, 10.442, 9.188], [2.007, 2.652, 15.672], [2.726, 0.596, 12.044], [9.932, 3.309, 11.704], [8.821, 9.131, 5.829], [3.919, 3.954, 6.259], [5.776, 3.847, 8.307], [0.394, 7.495, 6.161], [2.238, 0.575, 7.515], [6.264, 9.827, 5.646], [6.466, 1.666, 12.387], [7.304, 8.705, 6.274], [3.432, 2.187, 11.269], [0.729, 6.134, 9.544], [9.383, 5.104, 14.862], [8.79, 10.331, 9.82], [6.106, 5.384, 10.347], [5.034, 5.205, 12.838], [0.925, 3.995, 11.815], [7.601, 5.665, 6.357], [6.919, 4.729, 9.111], [7.619, 9.688, 10.735], [6.247, 4.77, 15.194], [7.612, 5.646, 7.979], [3.806, 6.369, 10.912], [9.173, 5.46, 5.91], [1.629, 8.758, 12.446], [2.057, 3.175, 7.898], [10.387, 9.056, 6.317], [0.871, 9.907, 10.287], [5.102, 0.3, 6.303], [4.755, 5.094, 11.244], [5.566, 8.991, 8.653], [1.126, 4.83, 10.428], [2.155, 9.774, 11.28], [8.466, 3.897, 11.315], [7.103, 7.134, 5.82], [8.072, 4.362, 20.684], [1.957, 2.213, 5.484], [9.068, 6.967, 11.616], [1.336, 4.87, 6.0], [6.153, 9.477, 10.084], [9.743, 7.135, 13.098], [2.111, 2.93, 12.093], [10.145, 6.994, 10.414], [2.935, 1.643, 9.798], [7.318, 0.264, 11.938], [2.687, 4.179, 16.555], [2.55, 4.177, 18.781], [8.098, 6.861, 20.847], [1.039, 7.137, 23.056], [6.698, 1.456, 13.96], [9.924, 1.706, 19.042], [8.039, 5.771, 24.532], [9.789, 4.472, 24.16], [4.542, 1.888, 23.059], [4.542, 5.768, 24.528], [9.77, 5.541, 20.494], [2.74, 6.902, 18.994], [9.718, 0.198, 20.403], [6.305, 5.577, 20.436], [6.287, 9.72, 24.158], [6.292, 4.475, 24.159], [5.702, 9.804, 18.657], [6.212, 0.3, 20.388], [6.288, 8.248, 22.766], [1.077, 6.861, 20.973], [1.038, 1.886, 23.06], [6.338, 4.222, 18.911], [1.038, 8.577, 24.581], [8.037, 0.519, 24.535], [4.429, 8.188, 19.209], [8.277, 8.047, 18.949], [9.787, 9.722, 24.159], [2.79, 2.997, 22.774], [9.79, 2.998, 22.772], [8.036, 8.577, 24.578], [4.543, 3.328, 24.585], [1.013, 9.652, 20.822], [7.535, 8.462, 17.209], [4.498, 6.87, 20.906], [4.486, 4.408, 20.571], [4.536, 0.518, 24.53], [9.789, 8.248, 22.769], [2.789, 8.249, 22.768], [0.882, 6.951, 14.947], [8.039, 7.136, 23.053], [2.79, 5.546, 20.452], [7.273, 0.394, 16.265], [4.538, 7.136, 23.054], [2.79, 4.472, 24.161], [1.029, 1.652, 20.972], [1.04, 5.767, 24.529], [8.282, 3.129, 17.079], [4.583, 2.983, 19.163], [6.301, 1.772, 18.909], [9.968, 9.778, 14.36], [1.09, 8.22, 19.41], [9.868, 4.15, 18.901], [8.04, 3.329, 24.585], [8.032, 1.6, 20.86], [9.786, 5.719, 22.573], [2.645, 1.747, 19.066], [8.039, 1.885, 23.06], [4.536, 1.641, 20.852], [1.039, 3.326, 24.588], [2.782, 0.47, 22.574], [2.238, 9.755, 15.102], [2.789, 5.721, 22.574], [9.785, 0.47, 22.575], [2.823, 0.244, 20.484], [4.539, 8.576, 24.582], [6.286, 0.47, 22.574], [8.011, 2.957, 19.233], [4.531, 9.6, 20.776], [1.036, 0.517, 24.533], [6.291, 5.72, 22.571], [6.292, 2.999, 22.771], [2.788, 9.723, 24.159], [7.91, 9.611, 20.283], [1.028, 2.883, 19.459], [8.103, 8.284, 11.45], [2.72, 9.409, 18.966], [4.935, 1.607, 11.865], [7.792, 10.001, 14.324], [0.999, 8.772, 14.24], [6.252, 7.015, 19.016], [4.423, 3.28, 17.199], [7.289, 3.0, 11.967], [6.228, 2.457, 15.982], [6.22, 8.626, 15.048], [10.007, 6.897, 19.034], [0.793, 4.851, 16.845], [9.952, 9.361, 18.86], [6.295, 6.655, 16.505], [9.414, 4.663, 16.784], [8.311, 5.99, 17.401], [4.666, 8.056, 17.155], [3.113, 1.277, 14.473], [4.102, 3.689, 10.844], [5.766, 9.705, 16.664], [4.546, 3.025, 14.324], [4.655, 0.611, 16.005]]}, "run_times": ["melt and quench of 2 cells with the learned potential PET-MAD, 64 runs (168 atoms): 2,501 to 6,194 s each on 4 vCPUs (AMD EPYC, Intel Xeon).", "r²SCAN relaxation in VASP, 128 runs (168 atoms): 1,434 to 18,487 s each on 16 vCPUs (AMD EPYC, Intel Xeon).", "HSE06 single point in VASP, 4 runs (168 atoms): 1,682 to 2,807 s each on 16 vCPUs (AMD EPYC, Intel Xeon)."]}